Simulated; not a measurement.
{"formula": "Sr3BiP", "space_group": "Pm-3m", "property": "Bader charges", "method": {"name": "r²SCAN+rVV10, with Bader's analysis of the density", "program": "our DFT code", "known_error": "In our tests on over 100 crystals, our DFT code's and VASP's mean charges of an element differed by 0.01 e in the median, and by about 0.3 e at most, in perchlorates, where our DFT code's match a calculation with all the electrons."}, "notes": ["A Bader charge is not an oxidation state: in a salt it's usually smaller, and in an alloy it also counts how the atoms share the space.", "Our own script averages the atoms' charges, and gives any maximum of the density on a bond between two like atoms of a non-metal or metalloid to those atoms.", "The values leave out spin–orbit coupling.", "The remaining notes are on the crystal's structure and ground state.", "Without spin–orbit coupling, the gap in r²SCAN+rVV10 of a compound of Pb, Bi or Po can be far wider than the real one, as it is in PbTe and Bi₂Te₃.", "With spin–orbit coupling a gap in r²SCAN+rVV10 is usually too narrow, so it needn't be nearer the real one than the gap without."], "caution": "The crystal's structure or ground state is in some doubt; see the notes after the results.", "structure": {"cell": {"a": 5.73}, "sites": [["Sr", "3c", 0, 0.5, 0.5], ["Bi", "1a", 0, 0, 0], ["P", "1b", 0.5, 0.5, 0.5]], "relaxed_in": "r²SCAN+rVV10", "starting_structure": "a calculated one from the Materials Project"}, "values": {"mean_charges_e": {"Sr": 1.39, "Bi": -2.06, "P": -2.12}, "mean_basin_volumes_Å3": {"Sr": 23.4, "Bi": 78.9, "P": 39.2}}, "ground_state": {"method": "r²SCAN+rVV10", "program": "our DFT code", "energy_above_hull_meV_per_atom": 116, "magnetic_order": "none"}, "notes_on_the_results": {"notes": ["The remaining notes are on the crystal's structure and ground state.", "The crystal lies 116 meV per atom above another structure of this formula, one built by analogy with a form of Ca₃BiP, in space group Pnma."]}, "run_times": {"this_property": ["Our DFT code, r²SCAN+rVV10 single point with Bader charges (5 atoms, 256 k-points): 10 s on 4 vCPUs (AMD EPYC)."]}}